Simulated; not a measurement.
{"formula": "Ti2Ni2InSb", "space_group": "I-42d", "property": "infrared spectrum", "method": {"name": "r²SCAN, from the harmonic vibrations at Γ and the Born charges", "program": "dft", "known_error": "In our tests of r²SCAN on 200 measured infrared and Raman lines of 41 crystals, half of the frequencies were within 1.6% and nine in ten within 7%, soft ones worst, but no intensity was compared with a measurement."}, "notes": ["By symmetry, the optical modes are 2A1 + 4B1, seen in Raman spectra alone; 4B2 + 10E, seen in both Raman and infrared spectra; and 3A2, seen in neither.", "Only a few kinds of bond are examined in naming a mode's motion, so it may also stretch others.", "The lines are at their harmonic, transverse frequencies. Stability away from Γ wasn't calculated. Intensities are areas, averaged over directions and for a mole of the formula as it's written. A relative one has the largest as 100, and is null where symmetry forbids the line. Brackets give the direction of the field that is absorbed. Only the main shares of the kinetic energy are given.", "The values leave out spin–orbit coupling.", "The remaining notes are on the crystal's structure and ground state.", "In an intermetallic compound, boride, carbide or silicide of a transition metal, the gap in r²SCAN can be too wide as well as too narrow."], "values": {"infrared_active_lines": 14, "strongest_line_cm-1": 247, "its_intensity_km_per_mol": 1510, "total_intensity_km_per_mol": 2768, "highest_polar_longitudinal_frequency_cm-1": 286, "lines": [{"frequency_cm-1": 104, "symmetry": "E (⊥ c)", "relative_intensity": 0, "raman_active": true, "kinetic_energy": "In 70%"}, {"frequency_cm-1": 109, "symmetry": "E (⊥ c)", "relative_intensity": 0, "raman_active": true, "kinetic_energy": "Sb 47%, In 22%, Ti 15%"}, {"frequency_cm-1": 113, "symmetry": "B1", "relative_intensity": null, "raman_active": true, "kinetic_energy": "In 56%, Ti 27%, Sb 16%"}, {"frequency_cm-1": 120, "symmetry": "E (⊥ c)", "relative_intensity": 0, "raman_active": true, "kinetic_energy": "Sb 56%, Ti 21%, In 20%"}, {"frequency_cm-1": 133, "symmetry": "B2 (∥ c)", "relative_intensity": 0, "raman_active": true, "kinetic_energy": "Sb 41%, In 39%, Ni 19%"}, {"frequency_cm-1": 136, "symmetry": "B1", "relative_intensity": null, "raman_active": true, "kinetic_energy": "Sb 60%, In 20%, Ni 18%"}, {"frequency_cm-1": 199, "symmetry": "E (⊥ c)", "relative_intensity": 0, "raman_active": true, "kinetic_energy": "Ni 63%, Ti 36%"}, {"frequency_cm-1": 211, "symmetry": "E (⊥ c)", "relative_intensity": 0, "raman_active": true, "kinetic_energy": "Ni 65%, Ti 32%", "motion": "stretches Ni–Sb"}, {"frequency_cm-1": 215, "symmetry": "A1", "relative_intensity": null, "raman_active": true, "kinetic_energy": "Ni 94%"}, {"frequency_cm-1": 216, "symmetry": "A2", "relative_intensity": null, "raman_active": false, "kinetic_energy": "Ni 94%"}, {"frequency_cm-1": 219, "symmetry": "E (⊥ c)", "relative_intensity": 0, "raman_active": true, "kinetic_energy": "Ti 36%, In 28%, Ni 19%"}, {"frequency_cm-1": 219, "symmetry": "B2 (∥ c)", "relative_intensity": 0, "raman_active": true, "kinetic_energy": "In 31%, Ti 31%, Ni 22%"}, {"frequency_cm-1": 232, "symmetry": "A1", "relative_intensity": null, "raman_active": true, "kinetic_energy": "Ti 94%"}, {"frequency_cm-1": 232, "symmetry": "A2", "relative_intensity": null, "raman_active": false, "kinetic_energy": "Ti 93%"}, {"frequency_cm-1": 240, "symmetry": "A2", "relative_intensity": null, "raman_active": false, "kinetic_energy": "Ni 99%"}, {"frequency_cm-1": 245, "symmetry": "B1", "relative_intensity": null, "raman_active": true, "kinetic_energy": "Ni 80%", "motion": "stretches Ni–Sb"}, {"frequency_cm-1": 245, "symmetry": "B2 (∥ c)", "relative_intensity": 7, "raman_active": true, "kinetic_energy": "Ni 75%"}, {"frequency_cm-1": 247, "symmetry": "E (⊥ c)", "relative_intensity": 100, "raman_active": true, "kinetic_energy": "Ti 46%, Ni 46%"}, {"frequency_cm-1": 251, "symmetry": "B2 (∥ c)", "relative_intensity": 53, "raman_active": true, "kinetic_energy": "Ni 57%, Ti 37%", "motion": "stretches Ni–Sb"}, {"frequency_cm-1": 253, "symmetry": "E (⊥ c)", "relative_intensity": 15, "raman_active": true, "kinetic_energy": "Ti 56%, Ni 21%"}, {"frequency_cm-1": 259, "symmetry": "E (⊥ c)", "relative_intensity": 5, "raman_active": true, "kinetic_energy": "Ti 49%, Ni 24%, Sb 18%"}, {"frequency_cm-1": 261, "symmetry": "B1", "relative_intensity": null, "raman_active": true, "kinetic_energy": "Ti 72%"}, {"frequency_cm-1": 270, "symmetry": "E (⊥ c)", "relative_intensity": 2, "raman_active": true, "kinetic_energy": "Ti 71%, Sb 20%"}]}, "structure": {"cell": {"a": 5.901, "c": 11.818}, "sites": [["Ti", "8c", 0, 0, 0.2461], ["Ni", "8d", 0.2599, 0.25, 0.125], ["In", "4a", 0, 0, 0], ["Sb", "4b", 0, 0, 0.5]], "relaxed_in": "r²SCAN", "starting_structure": "a calculated one from the Open Quantum Materials Database"}, "ground_state": {"method": "r²SCAN", "program": "dft", "energy_above_hull_meV_per_atom": 0, "magnetic_order": "none"}, "notes_on_the_results": {"notes": ["The Born charges, as means over directions and each element's atoms, are 2.90 for Ti, −4.06 for Ni, 0.77 for In and 1.54 for Sb.", "The remaining notes are on the crystal's structure and ground state.", "An estimate puts this formula's other structure higher. It rests on a stored DFT result in the DFT code's r²SCAN."]}, "run_times": {"this_property": ["r²SCAN DFPT Γ-point phonons, permittivity and Born charges with their ground state (12 atoms, 200 k-points, further k-points of its own for the field's response): 1.9 min on 16 vCPUs (AMD EPYC)."]}}